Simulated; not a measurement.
{"formula": "Na2Sc(CO3)(PO4)", "space_group": "P2_1/m", "property": "effective masses", "method": {"name": "r²SCAN without spin–orbit coupling or phonons, as the bare bands' conductivity masses, averaged over each edge's carriers at 300 K", "program": "The DFT code and BoltzTraP2 26.3.1"}, "notes": ["A carrier's mass is the harmonic mean over directions.", "The distance to the next band is the least at one k-point, among the states within 0.1 eV of the edge.", "A density-of-states mass gives the effective density of states at 300 K, and can lie under the conductivity mass where a band isn't parabolic.", "Values are capped at 50 mₑ. A heavier mass is only rough, and the interpolation's noise can make it far too light.", "Coordinates of k are in the reciprocal axes of the conventional cell.", "The remaining notes are on the crystal's structure and ground state.", "The gap in r²SCAN is typically 20 to 30% too narrow, by our tests."], "caution": "Some of these results are doubtful; see the notes after them.", "structure": {"cell": {"a": 5.217, "b": 6.675, "c": 9.025, "beta": 90.19}, "sites": [["Na", "4f", 0.2407, 0.0033, 0.2798], ["Sc", "2e", 0.2108, 0.25, 0.8612], ["C", "2e", 0.2691, 0.25, 0.5795], ["P", "2e", 0.7095, 0.25, 0.0751], ["O", "2e", 0.0434, 0.25, 0.6402], ["O", "2e", 0.306, 0.25, 0.4432], ["O", "2e", 0.4123, 0.25, 0.0629], ["O", "2e", 0.4582, 0.25, 0.6762], ["O", "2e", 0.8207, 0.25, 0.916], ["O", "4f", 0.1998, 0.5617, 0.8435]], "relaxed_in": "r²SCAN", "starting_structure": "a calculated one from the Materials Project"}, "values": {"electron_mass_mₑ": 6.1, "electron_masses_by_direction_mₑ": {"along a": 2.8, "along b": 7.1, "along c": "over 50"}, "electron_density_of_states_mass_mₑ": 11, "effective_density_of_conduction_states_at_300_K_per_cm3": 8.7e+20, "conduction_bottom_at": "near k = (0.5, 0.43, 0)", "distance_to_the_next_conduction_band_eV": 0.0, "hole_mass_mₑ": 38, "hole_masses_by_direction_mₑ": {"at 9° from [101]": 23, "along b": "over 50", "at 21° from a": "over 50"}, "hole_density_of_states_mass_mₑ": 25, "effective_density_of_valence_states_at_300_K_per_cm3": 3.1e+21, "valence_top_at": "near k = (0.38, 0.02, 0.18)", "distance_to_the_next_valence_band_eV": 0.0}, "ground_state": {"method": "r²SCAN", "program": "dft", "energy_above_hull_meV_per_atom": 20, "magnetic_order": "none"}, "notes_on_the_results": {"notes": ["Electrons, whose edge lies at a point near k = (0.5, 0.43, 0): 2.84 mₑ along a, 7.12 along b and 470 along c, with a harmonic mean of 6.07. Their density-of-states mass, with all bands and valleys, is 10.6 mₑ. At the edge's own wavevector, the next band lies 0.02 eV higher. Among the states within 0.1 eV of the edge, that vertical distance falls to zero.", "Holes, whose edge lies at a point near k = (0.38, 0.02, 0.18): 23.0 mₑ at 9° from [101], 51 along b and 63 at 21° from a, with a harmonic mean of 38.0. Their density-of-states mass, with all bands and valleys, is 24.7 mₑ. At the edge's own wavevector, the next band lies 0.08 eV lower. Among the states within 0.1 eV of the edge, that vertical distance falls to zero."], "on_the_method": {"known_error": "We have no test on bands as narrow as its electrons' and holes', whose masses depend strongly on the functional, and whose real carriers often hop as small polarons."}}, "run_times": {"this_property": ["r²SCAN single point with band energies, 4 runs (24 atoms, 36 k-points): from 7 s (bands at 57 k-points) to 38 s (bands at 320 k-points) on 16 vCPUs (Intel Xeon), summing to 1.8 min.", "r²SCAN single point with band energies, 2 runs (24 atoms, 36 k-points): 18 s (bands at 2 k-points) and 23 s (bands at 13 k-points) on 4 vCPUs (Intel Xeon).", "BoltzTraP2, band interpolation and Boltzmann transport (24 atoms, 9 bands, 329 irreducible k-points): 5 s on 4 vCPUs (Intel Xeon).", "Together these used 31 vCPU-minutes."]}}